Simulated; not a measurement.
{"formula": "Ba3GeO5", "space_group": "I4/mcm", "property": "Seebeck coefficient against doping and temperature", "of": {"carriers": "holes"}, "method": {"name": "Boltzmann equation at a constant relaxation time, on HSE06's bands with spin–orbit coupling, as our own script fitted them to its levels and r²SCAN's", "program": "The DFT code and BoltzTraP2 26.3.1"}, "notes": ["BoltzTraP2 interpolated the bands from 302 k-points that symmetry leaves distinct, and misses further points near the edges by about 2 meV.", "Each mass is that of one parabolic band with as many holes and the same conductivity or Seebeck coefficient.", "While one sign of carrier conducts, the coefficient depends on how the relaxation time changes with energy, and not on its length. The second set of values has scattering in proportion to the density of states, which in doped crystals missed measurements by more, nearly always falling short, and sometimes had the wrong sign.", "Doping only moves the Fermi level in the static crystal's bands, which is crude at 10²¹ per cm³. Phonon drag and polarons are left out, and whether the crystal can be so doped or so heated isn't calculated.", "The remaining notes are on the crystal's structure and ground state.", "The gap in r²SCAN is typically 20 to 30% too narrow, by our tests."], "caution": "Some of these results are doubtful; see the notes after them.", "structure": {"cell": {"a": 7.319, "c": 11.636}, "sites": [["Ba", "4a", 0, 0, 0.25], ["Ba", "8h", 0.1818, 0.6818, 0], ["Ge", "4b", 0, 0.5, 0.25], ["O", "4c", 0, 0, 0], ["O", "16l", 0.1348, 0.6348, 0.3424]], "relaxed_in": "r²SCAN", "starting_structure": "a calculated one from the Materials Project"}, "values": {"net_doping_per_cm3": [1e+18, 1e+19, 1e+20, 1e+21], "seebeck_coefficient_microvolt_per_K": {"300 K": [728, 530, 335, 152], "600 K": [797, 598, 400, 202], "900 K": [821, 623, 424, 224]}, "seebeck_coefficient_with_scattering_by_density_of_states_microvolt_per_K": {"300 K": [649, 452, 266, 133], "600 K": [783, 585, 389, 207], "900 K": [822, 623, 425, 229]}, "seebeck_coefficient_by_axis_microvolt_per_K": {"a": {"300 K": [728, 530, 335, 152], "600 K": [796, 598, 400, 201], "900 K": [818, 620, 421, 220]}, "c": {"300 K": [662, 466, 279, 153], "600 K": [918, 725, 533, 375], "900 K": [1073, 876, 678, 480]}}, "conductivity_over_relaxation_time_1e18_per_ohm_m_s": {"300 K": [0.018, 0.18, 1.8, 19], "600 K": [0.019, 0.19, 1.9, 19], "900 K": [0.018, 0.18, 1.8, 18]}, "conductivity_over_relaxation_time_by_axis_1e18_per_ohm_m_s": {"a": {"300 K": [0.027, 0.27, 2.7, 28], "600 K": [0.028, 0.28, 2.8, 28], "900 K": [0.027, 0.27, 2.7, 27]}, "c": {"300 K": [0.00023, 0.0023, 0.021, 0.16], "600 K": [0.00023, 0.0023, 0.023, 0.25], "900 K": [0.00061, 0.0062, 0.063, 0.73]}}, "fermi_level_below_the_valence_band_top_eV": {"300 K": [-0.14, -0.08, -0.02, 0.06], "600 K": [-0.35, -0.23, -0.11, 0.03], "900 K": [-0.56, -0.39, -0.21, -0.01]}, "conductivity_mass_in_electron_masses": {"300 K": [1.6, 1.6, 1.6, 1.5], "600 K": [1.5, 1.5, 1.5, 1.5], "900 K": [1.6, 1.6, 1.6, 1.6]}, "seebeck_mass_in_electron_masses": {"300 K": [6.2, 6.2, 6.2, 6.2], "600 K": [5.2, 5.2, 5.2, 4.9], "900 K": [4.2, 4.2, 4.2, 3.9]}, "highest_power_factor_over_relaxation_time_1e10_W_per_m_K2_s": {"300 K": 44, "600 K": 76, "900 K": 90}, "doping_at_that_power_factor_per_cm3": {"300 K": 1e+21, "600 K": 1e+21, "900 K": 1e+21}, "seebeck_coefficient_at_that_power_factor_microvolt_per_K": {"300 K": 152, "600 K": 202, "900 K": 224}, "gap_of_these_bands_eV": 4.53}, "ground_state": {"method": "r²SCAN", "program": "dft", "energy_above_hull_meV_per_atom": 0, "magnetic_order": "none"}, "notes_on_the_results": {"notes": ["The bands are r²SCAN's, corrected by a fit to HSE06's own levels at 35 k-points. Near the edges the fit misses a point that is left out of it by about 2 meV, on average.", "The bands have a gap of 4.53 eV, against a gap of 3.62 eV in r²SCAN with spin–orbit coupling.", "Within 0.3 eV of their top, the valence bands have maxima at Γ (one valley), at Γ (one valley, 0.04 eV lower) and at Γ (one valley, 0.30 eV lower).", "The values without an axis are for grains of all orientations side by side. It can conduct under 5% as well along c as it does at best, so the coefficient there is of little use.", "The highest power factor is sought among the dopings of 10¹⁷ to 10²¹ per cm³ that give the coefficient the carriers' own sign, and leave the Fermi level within 0.5 eV of the gap. At 300, 600 and 900 K it is still rising at one of those limits."], "on_the_method": {"known_error": "In our only tests with gaps over 1 eV in r²SCAN, on three oxides and TiCoSb, whose gaps reach 2.2 eV, it fell short of all 14 measured coefficients, typically by a third."}}, "run_times": {"this_property": ["r²SCAN+SOC single point with band energies, 7 runs (18 atoms, 32 k-points): from 10 s (bands at 5 k-points) to 59 s (bands at 98 k-points) on 16 vCPUs (AMD EPYC), summing to 4.2 min.", "Gaussian-process model of a hybrid's correction to the bands, 3 runs: 1 to 2 s each on 4 vCPUs (AMD EPYC), summing to 4 s.", "HSE06+SOC single point with band energies, 3 runs (18 atoms, 16 k-points, light settings): from 82 s (bands at 9 k-points) to 1.7 min (bands at 12 k-points) on 32 vCPUs (AMD EPYC), summing to 4.5 min.", "BoltzTraP2, band interpolation and Boltzmann transport (18 atoms, 12 bands, 302 irreducible k-points): 4 s on 4 vCPUs (AMD EPYC).", "BoltzTraP2, band interpolation and search for valleys (18 atoms, 12 bands, 302 irreducible k-points): 2 s on 4 vCPUs (AMD EPYC).", "Together these used 3.5 vCPU-hours."]}}